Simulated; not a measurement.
{"formula": "RaBe2Si2O7", "space_group": "Pmn2_1", "property": "relaxed structure and formation energy", "method": {"name": "r²SCAN", "program": "dft", "known_error": "On oxides and halides in our tests, it missed measured formation enthalpies by 0.07 eV per atom and volumes by 1% on average."}, "notes": ["A learned potential took the relaxation's first steps, and DFT finished it. No distortion of lower symmetry was looked for, except any that an order of spins or orbitals brings, so the crystal may be unstable against one.", "The values with spin–orbit coupling rest on a further run, with no atom moved. All the others leave it out.", "The hull is built from a list of measured and predicted phases of these elements, in the same method. Most of those were relaxed by a learned potential and then loosely by DFT, which in a few left the potential's cell as it was.", "A label such as O1 counts that element's sites, in the structure's order.", "The formation energy is relative to bcc Ra, hcp Be, diamond Si and O₂ molecules.", "Nearly all the compounds of Ra from which the hull is built are copies of like elements' compounds, so a missing competing phase is likelier than usual.", "Radium has no stable isotope, so this crystal is radioactive.", "The gap in r²SCAN is typically 20 to 30% too narrow, by our tests."], "structure": {"cell": {"a": 11.746, "b": 4.97, "c": 4.717}, "sites": [["Ra", "2a", 0, 0.2078, 0], ["Be", "4b", 0.2486, 0.8307, 0.007], ["Si", "4b", 0.1291, 0.6769, 0.5217], ["O", "2a", 0, 0.7662, 0.4126], ["O", "4b", 0.134, 0.7348, 0.8573], ["O", "4b", 0.1428, 0.3604, 0.4571], ["O", "4b", 0.2202, 0.8707, 0.3555]], "relaxed_in": "r²SCAN", "before_relaxation": {"source": "a guess, made by putting other elements into another crystal's structure, with its cell estimated from like compounds, by learned potentials and a fit to DFT's volumes", "space_group": "Pmn2_1", "cell": {"a": 11.844, "b": 5.009, "c": 4.747}, "sites": [["Ra", "2a", 0, 0.2066, 0], ["Be", "4b", 0.2486, 0.8299, 0.0024], ["Si", "4b", 0.1295, 0.6785, 0.5174], ["O", "2a", 0, 0.7627, 0.4116], ["O", "4b", 0.1346, 0.7385, 0.8511], ["O", "4b", 0.1447, 0.3642, 0.4536], ["O", "4b", 0.2185, 0.8735, 0.3493]]}}, "values": {"formation_energy_eV_per_atom": -3.14, "energy_above_hull_meV_per_atom": 0, "cohesive_energy_eV_per_atom": 6.33, "band_gap_eV": 6.3, "gap_is_direct": false, "least_direct_gap_eV": 6.52, "density_g_per_cm3": 4.97, "volume_Å3_per_atom": 11.47, "magnetic_order": "none", "formation_energy_with_spin_orbit_eV_per_atom": -3.139, "band_gap_with_spin_orbit_eV": 6.28, "least_direct_gap_with_spin_orbit_eV": 6.5, "dimensions_of_bonding": 3, "is_polar": true, "nearest_neighbours_Å": {"Be–O": 1.59, "Si–O": 1.61, "Ra–O": 2.84}, "neighbours": {"Ra": "12 O at 2.84 to 3.39 Å [3 more O at 3.51 to 3.53 Å]", "Be": "4 O (1 at 1.59, 1 at 1.61 and 2 at 1.69 Å) [BeO₄ tetrahedron, angles 105 to 115°]", "Si": "4 O (2 at 1.61, 1 at 1.64 and 1 at 1.66 Å) [SiO₄ tetrahedron, angles 107 to 115°]", "O1": "2 Si at 1.66 Å (132° apart) and 1 Ra at 2.93 Å", "O2 and O3": "1 Be at 1.59 to 1.61 Å, 1 Si at 1.61 Å and 2 Ra at 2.84 to 3.15 Å", "O4": "1 Si at 1.64 Å, 2 Be at 1.69 Å and 1 Ra at 3.38 Å"}, "shortest_distances_of_other_pairs_Å": {"Be–Si": 2.79, "Be–Be": 2.9, "Si–Si": 3.03, "Ra–Be": 3.47, "Ra–Si": 3.58}, "lowest_mixture_of_other_formulas": [{"formula": "Be2SiO4", "space_group": "R-3", "share_of_atoms": 0.389, "formation_energy_eV_per_atom": -3.012, "structure_is_from": "the Materials Project"}, {"formula": "RaBeSiO4", "space_group": "Cm", "share_of_atoms": 0.389, "formation_energy_eV_per_atom": -3.14, "structure_is_by_analogy": true}, {"formula": "RaSi2O5", "space_group": "Pnma", "share_of_atoms": 0.222, "formation_energy_eV_per_atom": -3.146, "structure_is_by_analogy": true}], "energy_above_that_mixture_meV_per_atom": -48}, "notes_on_the_results": {"notes": ["Through its 12 O, Ra shares faces with 2 Ra, edges with 2 Ra, 4 Be and 4 Si, and corners with 4 Be and 6 Si. Through its 4 O, Be shares edges with 2 Ra, and corners with 2 Ra, 2 Be (Be–O–Be 118°) and 4 Si. Through its 4 O, Si shares edges with 2 Ra, and corners with 3 Ra, 4 Be and 1 Si (Si–O–Si 132°).", "Another structure of this formula, one built by analogy with a form of BaBe₂Si₂O₇, in space group Pnma, lies 1 meV per atom below the crystal, which counts as a tie, and has nearly the same volume.", "The relaxed crystal is itself among the listed phases, one built by analogy with a form of BaBe₂Si₂O₇.", "No moments survive from a start with parallel spins.", "The band gap is indirect, from a point near k = (0.5, 0.33, 0.48) to Γ. The least direct gap lies at Γ. Here k is in the reciprocal axes of the conventional cell."]}, "run_times": {"relaxation_and_ground_state": ["The learned potential PET-MAD, first guess at the structure, which DFT may not use (24 atoms): 25 s on 4 vCPUs (Intel Xeon).", "r²SCAN single point, 3 runs (24 atoms): from 20 s (24 k-points) to 83 s (32 k-points, spin-polarised) on 4 vCPUs (Intel Xeon), summing to 2.5 min.", "r²SCAN relaxation (24 atoms, 32 k-points, 8 steps): 50 s on 16 vCPUs (Intel Xeon).", "r²SCAN single point with band energies (24 atoms, 32 k-points, bands at 75 k-points): 35 s on 16 vCPUs (Intel Xeon).", "r²SCAN single point with band energies, 2 runs (24 atoms, 32 k-points, bands at 17 k-points): 32 to 35 s each on 4 vCPUs (Intel Xeon).", "r²SCAN+SOC single point with band energies (24 atoms, 24 k-points, bands at 12 k-points): 78 s on 16 vCPUs (Intel Xeon).", "Together these used 60 vCPU-minutes."]}}